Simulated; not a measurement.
{"property": "XPS core-level shifts at a defect", "host": "α-Al₂O₃", "formula": "Al2O3", "space_group": "R-3c", "defect": "Y on a site of Al next to Zr on a site of Al", "symbol": "Y_Al–Zr_Al(+1)", "charge": 1, "series": ["Core-level shifts of Zr in α-Al₂O₃", "Core-level shifts of Y in α-Al₂O₃", "Core-level shifts of the host's atoms around a guest on a site of Al next to Zr on a site of Al in α-Al₂O₃"], "method": "Every value is calculated by DFT, and not measured, in the plane-wave PAW program VASP 6.6.1. The cell has 190 sites, on a lattice from r²SCAN in our DFT code, with one mean-value k-point, a cutoff of 410 eV and the PAW files Al_GW, O, Y_sv and Zr_sv. The start is the lowest state of this charge in an earlier search of many sites, shapes and spins, in r²SCAN and HSE06. Its relaxation is in the meta-GGA r²SCAN, as a closed shell. That state's bonds, charges and core levels are used to choose at most three atoms, within 5.5 Å of the defect. On that structure, r²SCAN, the screened hybrid HSE06 and the GGA PBEsol give each one's binding energy as the difference of two total energies (ΔSCF), without and with a whole core hole. Its electron leaves the cell, the valence electrons relax, and the atoms and the other core electrons are held. The hole has no spin, and there is no spin–orbit coupling. Such an energy holds a constant of the PAW file, so only its shift is given, from a reference in the same supercell. Our own code aligns each cell with the perfect one by its far atoms' core levels, and takes out the potential of a charged defect's images, as Kumagai and Oba's point charges (Phys. Rev. B 89, 195205) in the crystal's calculated static permittivity. Bader charges are from critic2, with the smooth valence density summed in the whole density's basins, so they can differ from all-electron ones. The warm-ups start from neutral atoms' density, which in a charged cell draws a harmless warning from VASP's mixer (BRMIX).", "definitions": "A positive shift is to a higher binding energy. It's that between two peaks of one sample, with one Fermi level, in the limit of few defects. A defect that moves the Fermi level also moves all the peaks together, which isn't counted. A charged defect's own potential is counted, with no screening by free carriers or by a nearby defect of the other sign. The initial-state part is from the Kohn–Sham core level in the ground state, and the screening part is the rest, which is negative where the electrons screen the hole better than at the reference. The final state is the one that an SCF with a closed shell reached, and there are no satellites, widths or intensities. Few atoms lie beside a dilute defect, so a shift doesn't show that its peak could be seen. A small v is a vacancy.", "lab_check": "This method missed its lab check, whose mark was a mean miss of 25%. On 36 shifts of a host's atom with one or two known bonds changed, r²SCAN's mean miss was 0.63 eV, or 56% of the measured shifts' mean size (59% in HSE06 and 52% in PBEsol). Of the 34 that were measured at 0.3 eV or more, it gave 33 the right sign and 1 almost no shift, but it gave the smaller shift of Si–H in silicon the wrong sign. All are lines of O, C, Si, Ge or As, so no metal's line was checked, and none was measured at a lone defect in a bulk crystal. They are of the same bond at a surface, at an interface or in a film, where its strain, screening and charge differ. Our shift was too large in 13 of the 14 where our defect was charged (mostly O–H), and too small in 15 of the 22 where it was neutral. On 6 shifts between two forms of a guest, mostly in heavily doped or implanted samples, r²SCAN's mean miss was 2.55 eV (89%), with every sign right. Most of that miss is from two shifts in SiO₂ between forms of opposite charge, which it made about 2.5 times too large.", "known_error": "In our tests in r²SCAN, a cell about twice as large moved 35 shifts at 16 charged defects by a mean 0.02 eV (1.5% of their mean size) and at most 0.08, and 12 shifts at 6 neutral ones by a mean 0.04 eV (6%) and at most 0.15, at a deep defect in silicon. A cutoff of 600 eV with harder PAW files for the light elements moved 20 shifts by a mean 0.01 eV (0.7%). Like atoms' core levels in the perfect cells differ by up to 0.04 eV, and mostly by under 0.01, so a shift of under 0.1 eV means little. Searching 61 defects again, with three times the random moves, found a lower state at 7 of their 183 stable charges (4%).", "lines": [{"line": "Zr 3d", "atom": "Zr1", "which": "the defect's own Zr", "neighbours_in_r²SCAN": "6 O at 2.00 to 2.12 Å", "Bader_charge_in_r²SCAN_e": 2.64, "against": "the line of Zr_Al(+1) in the same crystal", "shift_eV": {"r²SCAN": -0.19, "HSE06": -0.18, "PBEsol": -0.18}, "agreement_between_methods": "The three methods agree on the sign. They span 0.01 eV, or 5% of their mean size.", "parts_in_r²SCAN_eV": {"initial_state": -0.2, "screening": 0.01}, "alignment_and_images_included_in_r²SCAN_eV": 0.01, "reference_sites_in_r²SCAN": [{"neighbours": "6 O at 1.98 to 2.15 Å", "Bader_charge_e": 2.63}]}, {"line": "Y 3d", "atom": "Y2", "which": "the defect's own Y", "neighbours_in_r²SCAN": "9 O at 2.05 to 2.99 Å", "Bader_charge_in_r²SCAN_e": 2.17, "against": "the line of Y_Al(0) in the same crystal", "shift_eV": {"r²SCAN": 0.5, "HSE06": 0.51, "PBEsol": 0.48}, "agreement_between_methods": "The three methods agree on the sign. They span 0.03 eV, or 6% of their mean size.", "parts_in_r²SCAN_eV": {"initial_state": 0.55, "screening": -0.05}, "alignment_and_images_included_in_r²SCAN_eV": 0.42, "reference_sites_in_r²SCAN": [{"neighbours": "6 O at 2.06 to 2.29 Å", "Bader_charge_e": 2.17}]}, {"line": "O 1s", "atom": "O11", "which": "the O whose bonds the defect changes most, or one of several such, which is on or near a site of its own, 2.1 Å from the nearest part of the defect", "neighbours_in_r²SCAN": "2 Al at 1.87 to 1.88 Å, 1 Zr at 2.12 Å and 1 Y at 2.35 Å", "Bader_charge_in_r²SCAN_e": -1.54, "against": "the line of O in the perfect crystal", "shift_eV": {"r²SCAN": 0.07, "HSE06": 0.12, "PBEsol": 0.07}, "agreement_between_methods": "The three methods don't settle the sign, as at least one is within 0.1 eV of zero. They span 0.05 eV.", "parts_in_r²SCAN_eV": {"initial_state": 0.44, "screening": -0.37}, "alignment_and_images_included_in_r²SCAN_eV": 0.45, "reference_sites_in_r²SCAN": [{"neighbours": "4 Al at 1.86 to 1.97 Å", "Bader_charge_e": -1.67}]}], "structure_in_r²SCAN": {"shape": "One Zr lies on a 6-fold site of Al, with 6 O at 2.00 to 2.12 Å. One Y lies 0.41 Å from a 6-fold site of Al, with 9 O at 2.05 to 2.99 Å. Those two atoms are 3.13 Å apart.", "largest_force_eV_per_Å": 0.02, "triplet_above_the_closed_shell_at_this_structure_and_k_point_eV": 6.03, "nearest_and_most_shifted_atoms": {"columns": "atom, x, y and z (Å from the defect's middle), Bader charge (e), and initial-state shift (eV; Al 2p, O 1s, Y 3d and Zr 3d) from its own site in the perfect crystal, or for one of the defect's own atoms from its reference", "rows": ["Zr1 0.000 0.000 -1.566 +2.64 -0.20", "Y2 0.000 0.000 1.566 +2.17 +0.55", "O3 -1.004 1.523 -2.383 -1.55 +0.77", "O4 1.821 0.108 -2.383 -1.55 +0.76", "O5 -0.817 -1.631 -2.383 -1.55 +0.77", "O6 1.997 -0.114 2.024 -1.60 +0.06", "O7 -0.899 1.786 2.024 -1.60 +0.06", "O8 -1.098 -1.672 2.024 -1.60 +0.06", "O9 0.801 1.372 -0.167 -1.54 +0.44", "O10 0.788 -1.380 -0.167 -1.54 +0.44", "O11 -1.589 0.008 -0.167 -1.54 +0.44", "Al12 2.475 1.427 -1.000 +2.51 +0.44", "Al13 -2.473 1.430 -1.000 +2.51 +0.44", "Al14 -0.002 -2.856 -1.000 +2.51 +0.44", "Al15 2.467 -1.411 0.667 +2.51 +0.33", "Al16 -2.455 -1.431 0.667 +2.51 +0.34", "O17 0.898 1.349 4.079 -1.67 +0.50", "O18 -1.617 0.103 4.080 -1.67 +0.50", "O19 0.719 -1.452 4.080 -1.67 +0.51"]}, "references": {"Y_Al(0)": "One Y lies 0.32 Å from a 6-fold site of Al, with 6 O at 2.06 to 2.29 Å.", "Zr_Al(+1)": "One Zr lies on a 6-fold site of Al, with 6 O at 1.98 to 2.15 Å."}, "primitive_cell_Å": ["-4.7596 0.0000 0.0000", "2.3798 -4.1219 0.0000", "-2.3798 1.3740 4.3321"], "supercell_matrix": [[-2, -3, -1], [0, 2, -1], [3, 0, -1]], "nearest_image_Å": 12.7}, "run_times": ["r²SCAN relaxation in VASP, with core levels and a triplet's single point, 3 runs (190 atoms): 634 to 839 s each on 16 vCPUs (AMD EPYC).", "r²SCAN relaxation of the perfect cell in VASP, with core levels and Bader charges (190 atoms): 284 s on 16 vCPUs (AMD EPYC).", "r²SCAN single point in VASP, and its Bader charges in critic2, 4 runs (190 atoms): 164 to 286 s each on 16 vCPUs (AMD EPYC, Intel Xeon).", "r²SCAN single points without a core hole and with each, in VASP, from a semilocal warm-up, 4 runs (190 atoms): 305 to 1,026 s each on 16 vCPUs (AMD EPYC).", "HSE06 single point without a core hole, in VASP, from a semilocal warm-up, 4 runs (190 atoms): 874 to 1,364 s each on 16 vCPUs (AMD EPYC, Intel Xeon).", "HSE06 single point with a core hole, in VASP, from a semilocal warm-up, 6 runs (190 atoms): 904 to 1,661 s each on 16 vCPUs (AMD EPYC, Intel Xeon).", "PBEsol single points without a core hole and with each, in VASP, from a semilocal warm-up, 4 runs (190 atoms): 247 to 781 s each on 16 vCPUs (AMD EPYC, Intel Xeon).", "PBEsol single point without a core hole, in VASP, from a semilocal warm-up (190 atoms): 63 s on 16 vCPUs (Intel Xeon)."]}